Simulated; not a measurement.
{"step": "C2H4* → 2 CH2*", "covered_by": "Si*, 18 in the cell, or 15.6 a nm²", "face": "NiSi₂(111)", "about": "Part of a network of reactions for the thermal atomic layer deposition of NiSi2 on itself. The slab was cut from the crystal at rev-vdW-DF2's lattice (a = 5.437 Å), and is 10.9 Å thick, with its lowest 50% of atoms held and Si outermost. In rev-vdW-DF2 it had the lowest surface energy of 18 endings of 9 low-index faces that aren't polar, each in its smallest cell, at chemical potentials midway between those of the film's equilibria with its two neighbouring solids. In rev-vdW-DF2's tests of this slab with Cl, CO and an adatom, a finer k-mesh than the energies' moved an energy of adsorption by up to 0.02 eV (2.5%), a wider cell (where the site was the same) by 0.009 eV (1.1%), and more held layers by 0.01 eV (1.2%), where the percentages are of those energies' mean size.", "method": "Plane-wave PAW DFT in our DFT code. rev-vdW-DF2 made the structures and vibrations, from starts that learned potentials proposed, and r²SCAN+rVV10, optB88-vdW and RPBE are single points on those structures. optB88-vdW is close kin to rev-vdW-DF2, so their agreement shows little. RPBE has no dispersion, so it binds large fragments too weakly, to the slab and to each other. A star marks what is adsorbed. Energies are electronic, with no zero-point energy unless they say so. PET-MAD ran with D3 dispersion. The slab is Ni36Si72, with its lowest 54 atoms held, in a cell of 1.15 nm² by 30 Å, with a dipole correction. Its k-mesh is 2×2 shifted for structures and 3×3 shifted for energies, which are extrapolated from a Gaussian smearing of 0.2 eV. Each energy had a search for lower electronic states. rev-vdW-DF2's also tested for a magnet, and the other methods have spin only where it found one. In a bond or a structure the slab's atoms are marked (s) and the layer's (l), and z is from the slab's highest atom under the layer alone. Atoms count as bonded within 1.22 times the sum of their covalent radii plus 0.1 Å, and hollows of different stacking aren't told apart. Wavenumbers are with the slab held still, so by the reduced mass the stretch of a bond to one of its atoms is too low, by up to about half where that atom is much the lighter. The layer is held still too, so the stretch of a heavy atom's bond to one of its light atoms can be several times too low. The layer serves as the surface. Its atoms stay near their places in the lowest arrangement found in which all touch the slab, and none of the slab's moves by over about 1.8 Å. Each energy is taken against that layer alone. Whatever the equation names is added to the whole layer. Whether such a layer would form, or last at a process's temperature, isn't tested here. Each reactant and product is at its lowest found, in a cell of its own with the whole layer.", "the_layer_alone_in_rev-vdW-DF2": {"copies_by_their_bonds": {"Si to 1 Ni and 3 Si": 9, "Si to 1 Si": 9}, "contacts_of_bonding_length_between_copies": {"Si–Si": 27}}, "search": "The learned potential PET-MAD began 18 scans and 40 guesses with the bonds half made, and refined the lowest. DFT tried 1 of its lowest paths, and a lower one may exist. Moves between sites are taken to be faster than the step.", "known_errors": ["Against 15 barriers of small molecules on Ru, Rh, Ir and NiAl, derived from measurements (three are those of functionals that match molecular beams, one of them RPBE), the mean absolute error was 0.41 eV (46% of the mean size) in rev-vdW-DF2, 0.50 (55%) in r²SCAN+rVV10, 0.35 (39%) in optB88-vdW and 0.16 (18%) in RPBE. On average rev-vdW-DF2 put the 7 from the gas 0.56 eV (77%) too low, the 5 splittings on the surface 0.29 eV (31%) too low and the 3 recombinations 0.28 eV (22%) too high. In rev-vdW-DF2, 29 differences between them of over 0.2 eV (0.87 on average) were 58% off, and 86% had the right sign. So rev-vdW-DF2 missed our pass mark (0.2 eV and 25%, with differences under 50% off and 85% right in sign). RPBE met it. Trends between faces are barely tested. No measured case had a halogen, a precursor or a large ligand, or was on Mo or a silicide.", "That check is of clean faces. Among spectators only two values were checked, water's binding among O on Ru and CO's barrier to burning among O on Rh (with 0.44 of a layer, against the measured 0.5), and the mean absolute error was 0.18 eV (20% of the mean size) in rev-vdW-DF2, 0.33 (37%) in r²SCAN+rVV10, 0.18 (21%) in optB88-vdW and 0.27 (30%) in RPBE. These are too few for a pass.", "A lower arrangement may exist. A fragment that is no step's reactant has seldom had such a start.", "Of 161 random states and tops on covered faces, a search twice as long from another seed found one lower by over 0.1 eV for 29 (18%), by 1.12 eV at most, and only a higher one for 25. It found one for 1 of the 2 that had none.", "In 14 random cases with no spin in the narrower cells, VASP's r²SCAN+rVV10 gave the saddles' heights over their two ends within 0.008 eV of this program's on average (1.0% of their mean size), and 0.04 eV at worst."], "outcome": "The top is a saddle that was converged on DFT's forces, with a negative curvature along its mode. DFT relaxations from its two sides gave the structures before and after it. Those could stop at 0.05 eV/Å, so either may be a shelf and no true minimum.", "top_above_the_reactants_eV": {"covered": {"rev-vdW-DF2": 2.38, "r²SCAN+rVV10": 2.62, "optB88-vdW": 2.43, "RPBE": 2.58, "range": "0.24 eV, 10% of their mean size (0.24 eV without RPBE)"}, "clean": {"rev-vdW-DF2": 1.66, "r²SCAN+rVV10": 1.68, "optB88-vdW": 1.69, "RPBE": 1.79}}, "top_above_the_free_molecule_eV": {"covered": {"rev-vdW-DF2": 1.11, "r²SCAN+rVV10": 1.16, "optB88-vdW": 1.01, "RPBE": 1.82, "range": "0.81 eV, 64% of their mean size (0.15 eV without RPBE)", "signs": "agree"}, "clean": {"rev-vdW-DF2": 0.53, "r²SCAN+rVV10": 0.37, "optB88-vdW": 0.55, "RPBE": 1.22}}, "top_above_the_products_eV": {"covered": {"rev-vdW-DF2": 1.52, "r²SCAN+rVV10": 1.5, "optB88-vdW": 1.56, "RPBE": 1.46, "range": "0.10 eV, 7% of their mean size (0.06 eV without RPBE)"}, "clean": {"rev-vdW-DF2": 0.74, "r²SCAN+rVV10": 0.72, "optB88-vdW": 0.76, "RPBE": 0.73}}, "reaction_energy_eV": {"covered": {"rev-vdW-DF2": 0.86, "r²SCAN+rVV10": 1.11, "optB88-vdW": 0.87, "RPBE": 1.12, "range": "0.26 eV, 26% of their mean size (0.25 eV without RPBE)", "signs": "agree"}, "clean": {"rev-vdW-DF2": 0.92, "r²SCAN+rVV10": 0.96, "optB88-vdW": 0.93, "RPBE": 1.06}}, "rise_of_the_top_from_the_clean_face_eV": {"rev-vdW-DF2": 0.59, "r²SCAN+rVV10": 0.79, "optB88-vdW": 0.46, "RPBE": 0.61, "range": "0.33 eV, 54% of their mean size (0.33 eV without RPBE)", "signs": "agree"}, "rates": {"about": "By transition-state theory, at kT/h over the highest in free energy of the top and the two sides, with no tunnelling, diffusion or count of equivalent paths. Where two fragments meet, a constant is per site, and is to be multiplied by both coverages. The adsorbate's atoms vibrate harmonically on a rigid slab, with imaginary modes and those under 50 cm⁻¹ raised to that, which understates the entropy of what is loosely bound. They leave out the layer's own vibrations and the entropy of its arrangements.", "°C": [200, 300, 400], "forward": {"rev-vdW-DF2_zero_point_change_to_the_top_eV": -0.11, "rev-vdW-DF2_prefactor_over_the_top_at_300_°C_per_s": "7.5e+12", "log10_rate_constant_per_s": {"rev-vdW-DF2": [-11.4, -7.1, -4.0], "r²SCAN+rVV10": [-13.9, -9.2, -5.8], "optB88-vdW": [-11.9, -7.5, -4.4], "RPBE": [-13.6, -8.9, -5.6], "range": [2.5, 2.1, 1.8], "range_without_RPBE": [2.5, 2.1, 1.8]}}, "backward": {"rev-vdW-DF2_zero_point_change_to_the_top_eV": -0.06, "rev-vdW-DF2_prefactor_over_the_top_at_300_°C_per_s": "2.6e+13", "log10_rate_constant_per_s": {"rev-vdW-DF2": [-2.3, 0.6, 2.5], "r²SCAN+rVV10": [-2.1, 0.7, 2.7], "optB88-vdW": [-2.7, 0.2, 2.2], "RPBE": [-1.6, 1.1, 3.0], "range": [1.1, 0.9, 0.8], "range_without_RPBE": [0.6, 0.5, 0.5]}}, "from_the_gas": {"about": "Of an ideal gas that is trapped at every collision, and then either leaves or takes this step, on 15 sites a nm².", "collisions_per_site_and_s_at_10_Pa": [15000.0, 14000.0, 13000.0], "log10_chance_per_collision": {"rev-vdW-DF2": [-15.2, -13.1, -11.6], "r²SCAN+rVV10": [-15.7, -13.5, -11.9], "optB88-vdW": [-14.1, -12.2, -10.8], "RPBE": [-22.8, -19.4, -16.9], "range": [8.7, 7.2, 6.1], "range_without_RPBE": [1.6, 1.3, 1.1]}}}, "in_rev-vdW-DF2": {"apart": {"C2H4*": "C to 1 Si (×2)", "CH2*": "C to 2 Si"}, "along_the_path": {"before": {"eV_against_the_top_on_the_structures_mesh": -2.43, "parting_C1–C4_Å": 1.56, "bonded": "C to 1 Si (×2)"}, "top": {"eV_against_the_top_on_the_structures_mesh": 0.0, "parting_C1–C4_Å": 2.23, "bonded": "C to 1 Si; C to 2 Si"}, "after": {"eV_against_the_top_on_the_structures_mesh": -2.31, "parting_C1–C4_Å": 3.29, "bonded": "C to 2 Si (×2)"}}, "at_the_top": {"bonds_to_the_slab_Å": {"C1–Si(l)": [1.8], "C4–Si(l)": [1.94, 2.03]}, "own_bonds_Å": {"C1–H2": 1.09, "C1–H3": 1.09, "C4–H5": 1.1, "C4–H6": 1.1}, "bader_charge_e": -1.55, "bader_charges_e": {"C1": -0.75, "H2": 0.07, "H3": 0.07, "C4": -1.06, "H5": 0.06, "H6": 0.06}, "work_function_eV": {"the_layer_alone": 4.77, "with_it": 4.2}, "wavenumbers_cm-1": "408i 114 132 262 478 525 640 643 658 801 877 897 1315 1329 2983 3015 3066 3119", "structure_Å": "C1 0.00 0.00 4.65; H2 -0.41 -0.83 5.23; H3 0.51 0.77 5.23; C4 -1.80 1.04 3.86; H5 -2.50 0.40 4.40; H6 -1.59 1.97 4.40; Si(l) -0.35 0.20 2.89; Si(l) -2.71 1.57 2.12"}}, "doubts": ["Some of these results are doubtful; see the notes after them."], "notes_on_the_results": {"doubts": ["C2H4* moves an atom of the slab or the layer by 1.37 Å, so it doesn't simply lie on the face as that was cut.", "CH2* moves an atom of the slab or the layer by 1.42 Å, so it doesn't simply lie on the face as that was cut.", "In rev-vdW-DF2 1 of 6 starts of CH2* didn't stay as they were. The lowest of those moved an atom of the surface by 2.0 Å, 0.26 eV below the given state, which may be short-lived.", "The top moves an atom of the slab or the layer by 1.23 Å, so it doesn't simply lie on the face as that was cut."]}, "run_times": ["a search for a fragment's layers with the learned potential PET-MAD (129 atoms): 3,088 s on 16 vCPUs (AMD EPYC).", "anneals by molecular dynamics, and relaxations with a learned potential, and not DFT (126 atoms): 99 s on one shared H100.", "relaxations with a learned potential, and not DFT (126 atoms): 1 s on one shared H100.", "rev-vdW-DF2 relaxation of a slab in our DFT code, 2 runs (126 atoms): 89 to 148 s each on 16 vCPUs (AMD EPYC).", "rev-vdW-DF2 single point on a slab in our DFT code, with a search for lower electronic states, 4 runs (126 to 132 atoms): 62 to 904 s each on 16 vCPUs (AMD EPYC, Intel Xeon).", "a search for a fragment's poses with the learned potential PET-MAD (132 atoms): 311 s on 16 vCPUs (AMD EPYC).", "a search for a step's saddles with the learned potential PET-MAD (132 atoms): 1,576 s on 16 vCPUs (AMD EPYC).", "rev-vdW-DF2 search for a saddle and its ends in our DFT code, with the learned potential PET-MAD choosing the steps (132 atoms): 1,624 s on 16 vCPUs (Intel Xeon).", "r²SCAN+rVV10 single point on a slab in our DFT code, with a search for lower electronic states, 2 runs (126 to 132 atoms): 443 to 565 s each on 16 vCPUs (Intel Xeon).", "optB88-vdW single point on a slab in our DFT code, with a search for lower electronic states, 2 runs (126 to 132 atoms): 143 to 232 s each on 16 vCPUs (Intel Xeon).", "RPBE single point on a slab in our DFT code, with a search for lower electronic states, 2 runs (126 to 132 atoms): 53 to 113 s each on 16 vCPUs (AMD EPYC, Intel Xeon).", "rev-vdW-DF2 force constants of an adsorbate by finite differences in our DFT code (132 atoms): 1,347 s on 16 vCPUs (Intel Xeon)."]}